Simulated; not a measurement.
{"formula": "K3Ce3GeS8", "space_group": "R-3m", "property": "electric field gradients and quadrupole couplings", "method": {"name": "r²SCAN+rVV10", "program": "dft", "known_error": "In our tests on 74 crystals, none a known magnet or with a U, 83 quadrupole couplings lay typically 10% from the measured ones, but small ones can be far off, and in four salts with nearly degenerate d orbitals Fe's Mössbauer splittings were mostly 1.6 to 3 times too large."}, "notes": ["The gradients are for atoms at rest. Vzz is the tensor's principal value of largest size. A coupling is the size of eQVzz/h, for the isotope's tabulated quadrupole moment Q (Stone, IAEA, INDC(NDS)-0833, 2021). A site's number counts its element's sites in the structure's order.", "Spin–orbit coupling is left out, which can move the gradients at and beside Ce. In our tests it moved some heavy elements' by next to nothing, and Bi's in Bi₂Se₃ by over half.", "The gradients are those of the magnetic state, whose order, uneven filling of the orbitals or slight distortion can give a site a gradient or an asymmetry that the structure's symmetry forbids. Where it makes a site's atoms differ, the largest is given. An NQR line leaves out the hyperfine field of that order, which would split it.", "The remaining notes are on the crystal's structure and ground state.", "r²SCAN leaves the 4f electron of trivalent Ce at the Fermi level, which can make an insulator a metal. A partly filled 4f shell has several states in r²SCAN, and a calculation can end in one that is up to 0.1 eV per atom above the lowest.", "r²SCAN+rVV10 can give a metal moments that are too large, or that the real one lacks, and can choose the wrong order."], "caution": "Some of these results are doubtful; see the notes after them.", "structure": {"cell": {"a": 8.16, "c": 21.743}, "sites": [["K", "9d", 0.5, 0, 0.5], ["Ce", "9e", 0.5, 0, 0], ["Ge", "3a", 0, 0, 0], ["S", "6c", 0, 0, 0.2634], ["S", "18h", 0.1654, 0.8346, 0.0647]], "relaxed_in": "r²SCAN+rVV10", "starting_structure": "a calculated one from the Alexandria database"}, "values": {"sites": {"K": {"Vzz_1e21_V_per_m2": -1.57, "asymmetry": 0.32, "Vzz_axis": "along c", "isotope": "39K", "quadrupole_coupling_size_MHz": 2.29, "highest_NQR_line_MHz": 1.17}, "Ce": {"Vzz_1e21_V_per_m2": null}, "Ge": {"Vzz_1e21_V_per_m2": -1.38, "asymmetry": 0.0, "isotope": "73Ge", "quadrupole_coupling_size_MHz": 6.53, "highest_NQR_line_MHz": 1.09}, "S1": {"Vzz_1e21_V_per_m2": 0.27, "asymmetry": 0.0, "isotope": "33S", "quadrupole_coupling_size_MHz": 0.452, "highest_NQR_line_MHz": 0.226}, "S2": {"Vzz_1e21_V_per_m2": 4.12, "asymmetry": 0.2, "isotope": "33S", "quadrupole_coupling_size_MHz": 6.92, "highest_NQR_line_MHz": 3.48}}}, "ground_state": {"method": "r²SCAN+rVV10", "program": "dft", "energy_above_hull_meV_per_atom": 115, "magnetic_order": "ferromagnetic", "kind_of_order_is_decided_in_this_method": false}, "notes_on_the_results": {"notes": ["In 10²¹ V/m², Vzz comes out as +9.31 (asymmetry 0.54) at Ce. That isn't given as a value, since the f shell may be partly filled, and this calculation can't be relied on for which of its orbitals are filled.", "At Ge, S1 and S2, a coarser mesh of k-points may change the gradient by up to a quarter, or by 0.04 × 10²¹ V/m² where it is small.", "The remaining notes are on the crystal's structure and ground state.", "The magnetic order is undecided, since the lowest states are too close to rank with confidence.", "The ground state's Fermi level lies less than 0.1 eV below a gap of about 0.4 eV, with 2 holes between them for every 15 atoms."]}, "run_times": {"this_property": ["r²SCAN+rVV10 single point with electric field gradients, 2 runs (15 atoms, spin-polarised): 2.0 min (6×6×6 k-mesh) and 3.1 min (448 k-points) on 16 vCPUs."]}}